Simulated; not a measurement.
{"formula": "Na3Sr2NpS6", "space_group": "C2/m", "property": "effective masses", "method": {"name": "r²SCAN+rVV10 without spin–orbit coupling or phonons, as the bare bands' conductivity masses, averaged over each edge's carriers at 300 K", "program": "The DFT code and BoltzTraP2 26.3.1"}, "notes": ["A carrier's mass is the harmonic mean over directions.", "The distance to the next band is the least at one k-point, among the states within 0.1 eV of the edge.", "The moments are held in their order, which a real crystal may have lost at 300 K. Another order, even of nearly the same energy, can halve or double a heavy mass.", "Values are capped at 50 mₑ. A heavier mass is only rough, and the interpolation's noise can make it far too light.", "In reality an actinide's 5f bands are much changed by spin–orbit coupling and by correlation, which are left out, so the figures for any edge that is made of them are only a rough guide.", "The remaining notes are on the crystal's structure and ground state.", "A partly filled 5f shell has several states in r²SCAN, and a calculation can end in one that is up to 0.1 eV per atom above the lowest, with another gap and another ranking of the magnetic orders.", "The ground state's moments on neptunium are the spins alone, without the orbital moments that spin–orbit coupling brings. The real moments on neptunium, and their order, may be quite different, or they may vanish.", "r²SCAN puts the filled 5f levels of neptunium too high and the empty ones too low, so the real gap may be much wider than r²SCAN's.", "r²SCAN+rVV10 can choose the wrong magnetic order, or give one to a crystal that really has none."], "caution": "Some of these results are doubtful; see the notes after them.", "values": {"electron_mass_mₑ": 6.8, "electron_masses_by_direction_mₑ": {"along a": 2.4, "along b": "over 50", "normal to the ab plane": "over 50"}, "electron_density_of_states_mass_mₑ": 7.7, "effective_density_of_conduction_states_at_300_K_per_cm3": 5.4e+20, "distance_to_the_next_conduction_band_of_its_spin_eV": 0.0, "hole_mass_mₑ": 7.9, "hole_masses_by_direction_mₑ": {"along a": 3.5, "along b": 20, "normal to the ab plane": 22}, "hole_density_of_states_mass_mₑ": 6.2, "effective_density_of_valence_states_at_300_K_per_cm3": 3.9e+20, "distance_to_the_next_valence_band_of_its_spin_eV": 0.19}, "structure": {"cell": {"a": 7.156, "b": 12.411, "c": 6.963, "beta": 110.26}, "sites": [["Na", "2a", 0, 0, 0], ["Na", "4g", 0, 0.331, 0], ["Sr", "4h", 0, 0.1677, 0.5], ["Np", "2d", 0, 0.5, 0.5], ["S", "4i", 0.2801, 0, 0.73], ["S", "8j", 0.2311, 0.3492, 0.7395]], "relaxed_in": "r²SCAN+rVV10", "starting_structure": "a calculated one from the Alexandria database"}, "ground_state": {"method": "r²SCAN+rVV10", "program": "dft", "energy_above_hull_meV_per_atom": 38, "magnetic_order": "antiferromagnetic"}, "notes_on_the_results": {"notes": ["Electrons: 2.44 mₑ along a, 51 along b and 64 normal to the ab plane, with a harmonic mean of 6.75. Their density-of-states mass, with all bands and valleys, is 7.74 mₑ. At the edge's own wavevector, the next band of its spin lies 0.21 eV higher. Among the states within 0.1 eV of the edge, that vertical distance falls to zero.", "The gap of these bands, 0.83 eV, is well under HSE06's, 1.82, so their edges may be other states than the real ones, or have other shapes.", "The magnetic cell is twice as large as the crystal's primitive cell. That folds the bands, so the next band can be the same one, brought from another wavevector."], "on_the_method": {"known_error": "We have no test on magnets or on bands as narrow as its electrons' and holes', whose masses depend strongly on the functional, and whose real carriers often hop as small polarons."}}, "run_times": {"this_property": ["r²SCAN+rVV10 single point with band energies, 4 runs (24 atoms, 80 k-points, spin-polarised): from 5.5 min (bands at 219 k-points) to 14 min (bands at 320 k-points) on 16 vCPUs (Intel Xeon), summing to 36 min.", "BoltzTraP2, band interpolation and Boltzmann transport (24 atoms, 14 bands, 229 irreducible k-points): 4 s on 4 vCPUs (Intel Xeon).", "Together these used 9.5 vCPU-hours."]}}